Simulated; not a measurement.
{"series": "Ions by the loss of NH2 from HfCl₃₋ₙ(NH2)ₙ, in the gas", "what_changes": "the number of Cl ligands that NH2 replaces, n", "about": "These values are gathered from the members' own records, and the series may have further members that aren't given here. A pair of members is compared in the methods that have both. The methods disagree on it if two put it in opposite orders, each by more than any stated margin, and it's otherwise too close to tell if one is within that margin. Signs are counted likewise. A percentage is null where the mean size is within the margin. Agreement between methods doesn't show that they're right.", "quantities": [{"quantity": "the threshold at 0 K of dissociative attachment, with the electron on what is lost, in eV", "methods_and_checks": ["A threshold is the least energy that an electron has to bring for the parts at rest, with no barrier or resonance calculated, and a negative one means that the step gives out energy. Single points in PySCF, in a triple-zeta basis with diffuse functions (quadruple zeta for CCSD(T)), on ωB97X-D3(BJ) structures, with a shared spin–orbit shift and, unless the value is vertical, zero-point energy. A member may never have been made. Each ion has the lowest form that any start reached. Other isomers weren't searched for, and may lie lower. Thresholds of attachment aren't checked against measurements."], "members": [{"member": "e⁻ + HfCl2(NH2) → HfCl2 + NH2⁻", "note": "In the reference determinant of CCSD(T), HfCl2 is a mixture of spins (⟨S²⟩ is 0.51, against 0.00 for a pure singlet), which makes CCSD(T) and B2GP-PLYP-D3(BJ) less sure.", "ωB97M-V": 3.75, "PBE0-D3(BJ)": 4.03, "r²SCAN-D4": 4.11, "B2GP-PLYP-D3(BJ)": 3.92, "CCSD(T)": 3.76}, {"member": "e⁻ + HfCl(NH2)2 → HfCl(NH2) + NH2⁻", "ωB97M-V": 3.69, "PBE0-D3(BJ)": 3.94, "r²SCAN-D4": 4.04, "B2GP-PLYP-D3(BJ)": 3.79, "CCSD(T)": 3.58}, {"member": "e⁻ + Hf(NH2)3 → Hf(NH2)2 + NH2⁻", "ωB97M-V": 3.58, "PBE0-D3(BJ)": 3.85, "r²SCAN-D4": 4.13, "B2GP-PLYP-D3(BJ)": 3.66, "CCSD(T)": 3.46}], "agreement": {"margin": 0.05, "all methods": {"on_each_member's_sign": {"agree": 3, "disagree": 0}, "on_each_pair's_order": {"agree": 1, "disagree": 1, "too_close_to_tell": 1}}, "PBE0-D3(BJ) against ωB97M-V": {"on_each_member's_sign": {"agree": 3, "disagree": 0}, "on_each_pair's_order": {"agree": 3, "disagree": 0}, "mean_difference": 0.267, "mean_absolute_difference_as_percent_of_the_mean_size": 7.3, "mean_absolute_difference_in_changes_between_members_as_percent_of_their_mean_size": 17.6}, "r²SCAN-D4 against ωB97M-V": {"on_each_member's_sign": {"agree": 3, "disagree": 0}, "on_each_pair's_order": {"agree": 1, "disagree": 1, "too_close_to_tell": 1}, "mean_difference": 0.42, "mean_absolute_difference_as_percent_of_the_mean_size": 11.4, "mean_absolute_difference_in_changes_between_members_as_percent_of_their_mean_size": 117.6}, "B2GP-PLYP-D3(BJ) against ωB97M-V": {"on_each_member's_sign": {"agree": 3, "disagree": 0}, "on_each_pair's_order": {"agree": 3, "disagree": 0}, "mean_difference": 0.117, "mean_absolute_difference_as_percent_of_the_mean_size": 3.2, "mean_absolute_difference_in_changes_between_members_as_percent_of_their_mean_size": 52.9}, "CCSD(T) against ωB97M-V": {"on_each_member's_sign": {"agree": 3, "disagree": 0}, "on_each_pair's_order": {"agree": 3, "disagree": 0}, "mean_difference": -0.0733, "mean_absolute_difference_as_percent_of_the_mean_size": 2.2, "mean_absolute_difference_in_changes_between_members_as_percent_of_their_mean_size": 76.5}}}, {"quantity": "the threshold at 0 K of dissociative ionisation, in eV", "methods_and_checks": ["A threshold is the least energy that an electron has to bring for the parts at rest, with no barrier or resonance calculated, and a negative one means that the step gives out energy. Single points in PySCF, in a triple-zeta basis with diffuse functions (quadruple zeta for CCSD(T)), on ωB97X-D3(BJ) structures, with a shared spin–orbit shift and, unless the value is vertical, zero-point energy. A member may never have been made. Each ion has the lowest form that any start reached. Other isomers weren't searched for, and may lie lower. The check that follows covers only the members that are marked as within it. On 16 measured thresholds of dissociative ionisation (of halomethanes, three hydrides and three carbonyls), ωB97M-V is off by a mean of 0.25 eV (2.1%), which passes the limit of 3% that was set beforehand, as do its trends."], "members": [{"member": "e⁻ + HfCl2(NH2) → HfCl2⁺ + NH2 + 2 e⁻", "ωB97M-V": 12.08, "PBE0-D3(BJ)": 11.97, "r²SCAN-D4": 11.99, "B2GP-PLYP-D3(BJ)": 12.03, "CCSD(T)": 12.09}, {"member": "e⁻ + HfCl(NH2)2 → HfCl(NH2)⁺ + NH2 + 2 e⁻", "ωB97M-V": 11.36, "PBE0-D3(BJ)": 11.23, "r²SCAN-D4": 11.26, "B2GP-PLYP-D3(BJ)": 11.3, "CCSD(T)": 11.38}, {"member": "e⁻ + Hf(NH2)3 → Hf(NH2)2⁺ + NH2 + 2 e⁻", "ωB97M-V": 10.61, "PBE0-D3(BJ)": 10.49, "r²SCAN-D4": 10.54, "B2GP-PLYP-D3(BJ)": 10.56, "CCSD(T)": 10.66}], "agreement": {"margin": 0.05, "all methods": {"on_each_member's_sign": {"agree": 3, "disagree": 0}, "on_each_pair's_order": {"agree": 3, "disagree": 0}}, "PBE0-D3(BJ) against ωB97M-V": {"on_each_member's_sign": {"agree": 3, "disagree": 0}, "on_each_pair's_order": {"agree": 3, "disagree": 0}, "mean_difference": -0.12, "mean_absolute_difference_as_percent_of_the_mean_size": 1.1, "mean_absolute_difference_in_changes_between_members_as_percent_of_their_mean_size": 1.4}, "r²SCAN-D4 against ωB97M-V": {"on_each_member's_sign": {"agree": 3, "disagree": 0}, "on_each_pair's_order": {"agree": 3, "disagree": 0}, "mean_difference": -0.0867, "mean_absolute_difference_as_percent_of_the_mean_size": 0.8, "mean_absolute_difference_in_changes_between_members_as_percent_of_their_mean_size": 2.0}, "B2GP-PLYP-D3(BJ) against ωB97M-V": {"on_each_member's_sign": {"agree": 3, "disagree": 0}, "on_each_pair's_order": {"agree": 3, "disagree": 0}, "mean_difference": -0.0533, "mean_absolute_difference_as_percent_of_the_mean_size": 0.5, "mean_absolute_difference_in_changes_between_members_as_percent_of_their_mean_size": 0.7}, "CCSD(T) against ωB97M-V": {"on_each_member's_sign": {"agree": 3, "disagree": 0}, "on_each_pair's_order": {"agree": 3, "disagree": 0}, "mean_difference": 0.0267, "mean_absolute_difference_as_percent_of_the_mean_size": 0.2, "mean_absolute_difference_in_changes_between_members_as_percent_of_their_mean_size": 2.7}}}, {"quantity": "the threshold at 0 K of dissociative attachment, with the electron on what remains, in eV", "methods_and_checks": ["A threshold is the least energy that an electron has to bring for the parts at rest, with no barrier or resonance calculated, and a negative one means that the step gives out energy. Single points in PySCF, in a triple-zeta basis with diffuse functions (quadruple zeta for CCSD(T)), on ωB97X-D3(BJ) structures, with a shared spin–orbit shift and, unless the value is vertical, zero-point energy. A member may never have been made. Each ion has the lowest form that any start reached. Other isomers weren't searched for, and may lie lower. Thresholds of attachment aren't checked against measurements."], "members": [{"member": "e⁻ + HfCl2(NH2) → HfCl2⁻ + NH2", "ωB97M-V": 3.17, "PBE0-D3(BJ)": 3.29, "r²SCAN-D4": 3.41, "B2GP-PLYP-D3(BJ)": 3.22, "CCSD(T)": 3.13}, {"member": "e⁻ + HfCl(NH2)2 → HfCl(NH2)⁻ + NH2", "ωB97M-V": 3.72, "PBE0-D3(BJ)": 3.78, "r²SCAN-D4": 3.87, "B2GP-PLYP-D3(BJ)": 3.74, "CCSD(T)": 3.63}, {"member": "e⁻ + Hf(NH2)3 → Hf(NH2)2⁻ + NH2", "ωB97M-V": 4.21, "PBE0-D3(BJ)": 4.18, "r²SCAN-D4": 4.24, "B2GP-PLYP-D3(BJ)": 4.22, "CCSD(T)": 4.07}], "agreement": {"margin": 0.05, "all methods": {"on_each_member's_sign": {"agree": 3, "disagree": 0}, "on_each_pair's_order": {"agree": 3, "disagree": 0}}, "PBE0-D3(BJ) against ωB97M-V": {"on_each_member's_sign": {"agree": 3, "disagree": 0}, "on_each_pair's_order": {"agree": 3, "disagree": 0}, "mean_difference": 0.05, "mean_absolute_difference_as_percent_of_the_mean_size": 1.9, "mean_absolute_difference_in_changes_between_members_as_percent_of_their_mean_size": 14.4}, "r²SCAN-D4 against ωB97M-V": {"on_each_member's_sign": {"agree": 3, "disagree": 0}, "on_each_pair's_order": {"agree": 3, "disagree": 0}, "mean_difference": 0.14, "mean_absolute_difference_as_percent_of_the_mean_size": 3.8, "mean_absolute_difference_in_changes_between_members_as_percent_of_their_mean_size": 20.2}, "B2GP-PLYP-D3(BJ) against ωB97M-V": {"on_each_member's_sign": {"agree": 3, "disagree": 0}, "on_each_pair's_order": {"agree": 3, "disagree": 0}, "mean_difference": 0.0267, "mean_absolute_difference_as_percent_of_the_mean_size": 0.7, "mean_absolute_difference_in_changes_between_members_as_percent_of_their_mean_size": 3.8}, "CCSD(T) against ωB97M-V": {"on_each_member's_sign": {"agree": 3, "disagree": 0}, "on_each_pair's_order": {"agree": 3, "disagree": 0}, "mean_difference": -0.09, "mean_absolute_difference_as_percent_of_the_mean_size": 2.4, "mean_absolute_difference_in_changes_between_members_as_percent_of_their_mean_size": 9.6}}}]}